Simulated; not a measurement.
{"formula": "Ca3AuIn3Si2", "space_group": "P-62m", "property": "Bader charges", "method": {"name": "r²SCAN, with Bader's analysis of the density", "program": "our DFT code", "known_error": "In our tests on over 100 crystals, our DFT code's and VASP's mean charges of an element differed by 0.01 e in the median, and by about 0.3 e at most, in perchlorates, where our DFT code's match a calculation with all the electrons."}, "notes": ["A Bader charge is not an oxidation state: in a salt it's usually smaller, and in an alloy it also counts how the atoms share the space.", "Our own script averages the atoms' charges, and gives any maximum of the density on a bond between two like atoms of a non-metal or metalloid to those atoms.", "Electrons between the atoms, as in an electride, count as an atom's unless the density has a maximum there.", "The values leave out spin–orbit coupling."], "values": {"mean_charges_e": {"Ca": 1.37, "Au": -1.44, "In": 0.05, "Si": -1.41}, "mean_basin_volumes_Å3": {"Ca": 14.3, "Au": 29.1, "In": 24.4, "Si": 31.1}}, "structure": {"cell": {"a": 7.311, "c": 4.481}, "sites": [["Ca", "3f", 0.4177, 0, 0], ["Au", "1a", 0, 0, 0], ["In", "3g", 0.7474, 0, 0.5], ["Si", "2d", "1/3", "2/3", 0.5]], "relaxed_in": "r²SCAN", "starting_structure": "a calculated one from the Alexandria database"}, "ground_state": {"method": "r²SCAN", "program": "our DFT code", "energy_above_hull_meV_per_atom": 61, "magnetic_order": "none"}, "run_times": {"this_property": ["Our DFT code, r²SCAN single point with Bader charges (9 atoms, 539 k-points): 29 s on 4 vCPUs (AMD EPYC)."]}}